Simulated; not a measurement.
{"formula": "RbH2I3O9", "space_group": "P1", "property": "spin–orbit splittings at the band edges", "method": {"name": "r²SCAN with spin–orbit coupling", "program": "dft", "known_error": "In our tests on 11 semiconductors with no atom heavier than tellurium, r²SCAN's split-off energies were typically 5% under the measured ones (in Carrier and Wei, arXiv:cond-mat/0403409), while its gaps are usually too narrow, and its spin splittings have had only one test against measurement (Sakano et al., arXiv:1205.3005)."}, "notes": ["The bands, and so the gap, were made self-consistent with spin–orbit coupling, with no atom moved.", "Coordinates of k are in the reciprocal axes of the conventional cell.", "The remaining notes are on the crystal's structure and ground state.", "The gap in r²SCAN is typically 20 to 30% too narrow, by our tests."], "values": {"r²SCAN_gap_without_the_coupling_eV": 3.99, "r²SCAN_gap_with_the_coupling_eV": 3.89, "valence_top_at": "near k = (0.29, 0.27, −0.13)", "conduction_bottom_at": "near k = (0.27, 0.33, −0.21)", "valence_spin_splitting_meV": 6, "conduction_spin_splitting_meV": 31}, "structure": {"cell": {"a": 7.482, "b": 7.591, "c": 8.245, "alpha": 77.96, "beta": 85.04, "gamma": 82.76}, "sites": [["Rb", "1a", 0, 0, 0], ["Rb", "1a", 0.2767, 0.63, 0.3044], ["H", "1a", 0.1271, 0.8703, 0.6398], ["H", "1a", 0.1652, 0.3113, 0.6815], ["H", "1a", 0.5654, 0.2275, 0.4782], ["H", "1a", 0.7156, 0.4057, 0.8189], ["I", "1a", 0.2992, 0.5148, 0.8151], ["I", "1a", 0.4918, 0.1343, 0.2321], ["I", "1a", 0.5409, 0.9434, 0.8007], ["I", "1a", 0.7482, 0.6876, 0.4878], ["I", "1a", 0.7844, 0.5016, 0.0652], ["I", "1a", 0.9771, 0.1483, 0.4664], ["O", "1a", 0.0022, 0.5773, 0.0563], ["O", "1a", 0.0472, 0.355, 0.5002], ["O", "1a", 0.1034, 0.0015, 0.6488], ["O", "1a", 0.1792, 0.6534, 0.6457], ["O", "1a", 0.2297, 0.287, 0.7861], ["O", "1a", 0.2734, 0.0584, 0.2426], ["O", "1a", 0.3763, 0.7886, 0.9009], ["O", "1a", 0.4482, 0.2426, 0.4249], ["O", "1a", 0.4534, 0.3532, 0.0944], ["O", "1a", 0.5212, 0.4798, 0.7162], ["O", "1a", 0.5509, 0.851, 0.4999], ["O", "1a", 0.5955, 0.0179, 0.985], ["O", "1a", 0.6788, 0.6124, 0.308], ["O", "1a", 0.7409, 0.7832, 0.7954], ["O", "1a", 0.7581, 0.1626, 0.5759], ["O", "1a", 0.8251, 0.2812, 0.2043], ["O", "1a", 0.8308, 0.3875, 0.8754], ["O", "1a", 0.9103, 0.8381, 0.3819]], "relaxed_in": "r²SCAN", "starting_structure": "a measured one from the Crystallography Open Database"}, "ground_state": {"method": "r²SCAN", "program": "dft", "energy_above_hull_meV_per_atom": 0, "magnetic_order": "none"}, "notes_on_the_results": {"notes": ["Without the coupling, neither edge is a threefold level that lies clear of the other bands, so no split-off energy is given.", "Spins at the valence edge: the band's two branches lie 5.7 meV apart. The edge is a valley away from the k-points at which time reversal makes them meet, so it has no linear coefficient.", "Spins at the conduction edge: the band's two branches lie 31 meV apart, with their spins roughly along [3 −1 −1]. The edge is a valley away from the k-points at which time reversal makes them meet, so it has no linear coefficient. Of such points the band comes nearest to the edge at the zone-boundary point k = (0.5, 0.5, 0), 38 meV higher, near which its branches part by 2αk, with α of 0.20 eV Å roughly along [1 −2 1], 0.13 roughly along [1 1 1], and 0.06 at right angles to both."]}, "run_times": {"this_property": ["r²SCAN+SOC single point with band energies (30 atoms, 3×3×3 k-mesh, with a search for the band edges over many further k-points): 3.7 min on 16 vCPUs (Intel Xeon)."]}}